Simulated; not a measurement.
{"formula": "Sc6CoAs2", "space_group": "P-62m", "property": "a calculation that gave no result", "of": {"calculation": "magnetocrystalline anisotropy", "settings": {"functional": "r2SCAN", "self-consistent": false}}, "method": {"name": "magnetocrystalline anisotropy, for the crystal as relaxed in r²SCAN", "program": "dft"}, "notes": ["The remaining notes are on the crystal's structure and ground state.", "r²SCAN puts the magnetic metals Cr, Fe and Co too low in energy beside many of their compounds, so one that has been made can seem unstable, most of all where that element is among its competing phases.", "r²SCAN can give a metal moments that are too large, or that the real one lacks, and can choose the wrong order."], "structure": {"cell": {"a": 7.345, "c": 3.794}, "sites": [["Sc", "3f", 0.405, 0, 0], ["Sc", "3g", 0.7556, 0, 0.5], ["Co", "1a", 0, 0, 0], ["As", "2d", "1/3", "2/3", 0.5]], "relaxed_in": "r²SCAN", "starting_structure": "a calculated one from the Open Quantum Materials Database"}, "ground_state": {"method": "r²SCAN", "program": "dft", "energy_above_hull_meV_per_atom": 3, "magnetic_order": "ferromagnetic"}, "notes_on_the_results": {"notes": ["The anisotropy is not settled, since the spins' response to spin–orbit coupling could not be solved."]}, "run_times": {"this_calculation": ["r²SCAN single point with force-theorem magnetic anisotropy, stopped by an error (9 atoms, 250 k-points, spin-polarised): 39 s on 16 vCPUs (AMD EPYC)."]}}